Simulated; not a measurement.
{"formula": "BaMgF4", "space_group": "Cmc2_1", "property": "the thermal expansion, the Grüneisen parameter, and the volume and bulk modulus when warm", "method": {"name": "quasi-harmonic phonons, starting from the crystal as relaxed in r²SCAN", "program": "The DFT code; the learned potential PET-OMAD; the learned potential PET-MAD; the learned potential PET-OMat", "settings": {"functional": "r2SCAN", "axes": false}, "run_in": "r²SCAN", "by_quantity": ["bulk modulus: r²SCAN, Reuss's bound at 300 K", "Grüneisen parameter: r²SCAN, quasi-harmonic to first order, at 300 K", "heat capacity: r²SCAN, quasi-harmonic to first order, at constant pressure, with the electrons' part, if any, at 300 K", "linear thermal expansion: r²SCAN, quasi-harmonic to first order, at 300 K; a mean over directions", "mean linear thermal expansion: r²SCAN, quasi-harmonic to first order; a mean over directions"], "in_general": "Phonons at a few wavevectors are calculated with the crystal pulled and pushed, after relaxing it in the chosen functional. Grüneisen's relation gives the expansion, at the volume of 0 K. Further anharmonicity and magnetic disorder are left out. For 50 simple crystals at 300 K, PBEsol and r²SCAN were typically 5–10% off measurement, and one time in ten a quarter off (Adachi, 2009; Corruccini and Gniewek, 1961; others). The DFT code gives the forces and stresses. Our own scripts take the compliance and the phonons by finite differences, and sum over the modes. Learned potentials, on structures that they relaxed, usually guide the choice of wavevectors and swelling.", "caveats": ["Learned potentials only chose its wavevectors and screened its stability.", "Here the full approximation takes each frequency as a straight line in the strain. In our test on seven cubic crystals, a fifth to a third of its rise over the first-order value came from that simplification.", "This first-order formula was chosen here over the full quasi-harmonic one because it matched measured expansions better, and this crystal may have been among those compared."]}, "caution": "Some of these results are doubtful; see the notes after them.", "structure": {"cell": {"a": 4.126, "b": 14.478, "c": 5.817}, "sites": [["Ba", "4a", 0, 0.1479, 0], ["Mg", "4a", 0, 0.4141, 0.0365], ["F", "4a", 0, 0.079, 0.5452], ["F", "4a", 0, 0.3039, 0.2337], ["F", "4a", 0, 0.333, 0.7719], ["F", "4a", 0, 0.4754, 0.3462]], "relaxed_in": "r²SCAN", "starting_structure": "a measured one from the Crystallography Open Database"}, "values": {"mean_linear_thermal_expansion_at_300_K_by_r²SCAN_in_10⁻⁶/K": 17.4, "mean_linear_thermal_expansion_from_300_to_1000_K_by_r²SCAN_in_10⁻⁶/K": 19.0, "mean_Grüneisen_parameter_at_300_K_by_r²SCAN": 1.19, "thermal_pressure_coefficient_at_300_K_by_r²SCAN_in_MPa/K": 2.94, "Reuss_bulk_modulus_at_300_K_by_r²SCAN_in_GPa": "55.7 (and 57.3 at 0 K without vibrations)", "heat_capacity_at_constant_pressure_at_300_K_by_r²SCAN_in_J/(K·mol_of_atoms)": 22.1, "volume_at_300_K_with_vibrations_by_r²SCAN_in_Å³_per_atom": "14.77 (and 14.48 without them)", "mean_linear_thermal_expansion_at_300_K_in_the_full_quasi-harmonic_approximation_by_r²SCAN_in_10⁻⁶/K": 18.7, "share_of_the_positive_part_of_the_expansion_at_300_K_that_modes_with_a_negative_Grüneisen_parameter_cancel_by_r²SCAN_in_%": 1}, "notes_on_the_results": {"notes": ["Thermal expansion, quasi-harmonic to first order, in the DFT code with r²SCAN. The phonons are frozen waves at 4 special wavevectors, in supercells of up to 24 atoms, with the crystal pulled and pushed by up to 0.8%. As a check, a set that samples the zone more coarsely (one special wavevector, in a supercell of 24 atoms) gives a mean coefficient of 17.3 × 10⁻⁶/K and a mean Grüneisen parameter of 1.19. Both sets were chosen by the learned potentials PET-OMAD and PET-MAD, which give 17.3 and 19.2 × 10⁻⁶/K for the mean coefficient, on structures that the potentials relaxed and DFT didn't.", "At 300 K the mean linear coefficient is 17.4 × 10⁻⁶/K. The mean coefficient is 9.9 at 100 K, 15.2 at 200 K, 18.4 at 400 K, 18.9 at 500 K, 19.3 at 700 K and 19.6 at 1000 K, and averages 19.0 from 300 to 1000 K. By 1300 K its mean length has changed by over 1.7%, beyond which this first-order theory isn't trusted. At face value, and if the crystal stays solid, it gives 19.7 at 1300 K. The modes and the stiffness are kept as at 0 K, so a real crystal's coefficient usually rises further when hot.", "At 300 K the coefficient is the mean Grüneisen parameter, 1.19, times the heat capacity, 2.46 J/(K cm³), over three times the bulk modulus, 56.5 GPa by Reuss's bound, all at the volume that zero-point motion gives at 0 K. The first two multiply to the thermal pressure coefficient, by which the pressure rises at fixed volume: 2.94 MPa/K. The full quasi-harmonic approximation, which lets the crystal soften as it swells, gives 18.7 × 10⁻⁶/K, and in insulators tends to overshoot. Here the full approximation takes each frequency as a straight line in the strain. In our test on seven cubic crystals, a fifth to a third of its rise over the first-order value came from that simplification.", "The lowest third of the modes, at 107 cm⁻¹ on average and with 48% of their kinetic energy on F, have a Grüneisen parameter of 1.46, and add 8.0 × 10⁻⁶/K to the mean coefficient. For the middle third (239 cm⁻¹, 83% on F) those are 0.96 and 4.8, and for the highest (402 cm⁻¹, 69% on F) 1.12 and 4.6. In the coarser set of wavevectors the parameters differ from these by up to 0.02, and the frequencies by up to 3%. Modes with a negative Grüneisen parameter cancel under 1% of what the rest adds. In the coarser set that share is 0%.", "Zero-point motion changes the static crystal's volume by +1.00%, and warming to 300 K by a further +1.04%, which makes 14.77 Å³ per atom. That takes the bulk modulus from the static crystal's 57.3 GPa to 55.7. The heat capacity at 300 K is 21.7 J/(K·mol of atoms) at constant volume, and 22.1 at constant pressure.", "The calculated modes' frequencies follow, in cm⁻¹ at the volume of 0 K, with each one's Grüneisen parameter under an even pressure in brackets. At the zone-boundary point q = (1, 0, 0) ≡ (0, 1, 0), which stands for 25.0% of the zone: 45 (1.30), 57 (0.91), 57 (1.48), 57 (0.82), 75 (−0.18), 86 (3.18), 98 (0.89), 118 (0.82), 135 (1.28), 158 (1.14), 158 (0.74), 177 (1.25), 178 (1.00), 182 (0.68), 202 (0.61), 208 (0.77), 209 (1.15), 214 (0.68), 243 (1.04), 244 (0.40), 262 (1.26), 265 (1.62), 276 (0.93), 285 (0.69), 309 (0.96), 321 (0.66), 334 (0.58), 354 (1.09), 358 (1.03), 366 (1.08), 369 (1.17), 435 (1.64), 456 (1.36), 480 (1.62), 511 (1.60), 559 (1.23). At q = (1, 0, 1/2) ≡ (0, 1, 1/2), which stands for 25.0% of the zone: 2 × 58 (2.77), 2 × 80 (1.07), 2 × 90 (1.63), 2 × 121 (1.41), 2 × 140 (0.96), 2 × 155 (0.76), 2 × 185 (1.16), 2 × 214 (0.71), 2 × 227 (1.07), 2 × 235 (1.04), 2 × 260 (0.72), 2 × 276 (1.03), 2 × 306 (0.64), 2 × 337 (1.05), 2 × 361 (1.08), 2 × 410 (1.21), 2 × 479 (1.78), 2 × 532 (1.23). At q = (1/2, 1/2, 0), which stands for 25.0% of the zone: 42 (5.38), 50 (3.37), 84 (0.46), 91 (0.60), 102 (1.11), 115 (0.04), 123 (−1.32), 125 (1.88), 135 (0.74), 149 (0.94), 152 (1.03), 168 (1.30), 177 (0.96), 204 (1.19), 216 (0.87), 227 (0.92), 230 (1.32), 241 (0.82), 265 (0.66), 268 (1.02), 274 (1.05), 280 (0.86), 284 (0.63), 290 (1.15), 294 (1.04), 313 (0.98), 333 (0.94), 338 (1.20), 363 (0.77), 377 (0.77), 406 (0.45), 439 (1.31), 453 (1.68), 471 (1.52), 500 (1.81), 507 (1.53). At q = (1/2, 1/2, 1/2), which stands for 25.0% of the zone: 2 × 29 (7.31), 2 × 80 (1.32), 2 × 109 (0.25), 2 × 117 (0.61), 2 × 143 (1.28), 2 × 171 (1.03), 2 × 201 (0.91), 2 × 216 (0.98), 2 × 231 (1.24), 2 × 254 (0.92), 2 × 285 (0.92), 2 × 295 (1.08), 2 × 308 (0.96), 2 × 342 (0.99), 2 × 366 (0.24), 2 × 412 (1.25), 2 × 460 (1.58), 2 × 509 (1.64). Here q is in the reciprocal axes of the conventional cell. After ≡ comes the shortest equivalent wavevector.", "In DFT the crystal is stable at the wavevectors that were calculated, near the volume that zero-point motion gives it, and hasn't been tested elsewhere. It is stable throughout the zone in the learned potentials PET-OMAD, PET-MAD and PET-OMat, on structures that the potentials relaxed and DFT didn't. Left out are defects, melting and other changes of phase, and any anharmonicity beyond the modes' shift with strain."]}, "run_times": {"this_calculation": ["The learned potential PET-OMAD, relaxation, and quasi-harmonic phonons in supercells (12-atom unit cell): 62 s on 4 vCPUs (AMD EPYC).", "The learned potential PET-MAD, relaxation, and quasi-harmonic phonons in supercells (12-atom unit cell): 93 s on 4 vCPUs (AMD EPYC).", "The learned potential PET-OMat, relaxation, and quasi-harmonic phonons in supercells (12-atom unit cell): 62 s on 4 vCPUs (AMD EPYC).", "r²SCAN single point, 116 runs: from 12 s (12 atoms, 144 k-points) to 62 s (24 atoms, 32 k-points) on 4 vCPUs, summing to 52 min.", "r²SCAN single point, 36 runs (24 atoms, 36 k-points): 9 to 22 s each on 16 vCPUs, summing to 7.5 min.", "Together these used 5.7 vCPU-hours."]}}